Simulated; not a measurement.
{"formula": "PaFe3B", "space_group": "Pm-3m", "property": "orbital make-up of the electronic states", "method": {"name": "r²SCAN, with Löwdin's projections of the states", "program": "our DFT code", "known_error": "In our tests on 61 crystals, our DFT code and VASP agreed within 0.05 eV on a centre and 1 point on a share nine times in ten, but another choice of orbitals often changes a share by 10 to 60% of itself, and typically moves a centre by 0.1 eV, or by 0.3 for an early metal's d and 0.7 for a metal's p."}, "notes": ["Our DFT code projects the states on free atoms' orbitals, made orthogonal by Löwdin's method, and our own script averages over energy, so counts and shares are approximate.", "A shell's centre is the mean energy of the middle 80% of its filled states, over all its element's atoms, and its marks are the means around their 10% and 90% points. Its count includes its share of the bonds, so a formally empty shell has one too.", "Energies are from the Fermi level, and states are counted down to −12 eV, or −17 for Pa 6d and B 2p. A shell may have gaps between its marks, so its centre is a mean and needn't be a level. Weight in a distant band can pull a mark far out, and the centre too.", "In reality the 5f states of Pa are much changed by spin–orbit coupling and by correlation, which are left out, so their figures are only a rough guide.", "Densities of states are of both spins, and are converged to about 5%, except beside narrow peaks and in dips. Those at the Fermi level are averaged over about 0.1 eV, so beside a steep edge they take in its tail.", "The rest of the states lies in shells that aren't named, such as most elements' outer s, or in no orbital, as between the atoms. Most metals' empty p shells aren't projected on, so their neighbours' counts and shares take in part of that weight.", "The d shell of Pa is wide enough to take in part of the neighbours' states, so its weight in the filled states and at the Fermi level can be too high.", "The remaining notes are on the crystal's structure and ground state.", "Few compounds of Pa have been made, so a missing competing phase is likelier than usual.", "r²SCAN puts the magnetic metals Cr, Fe and Co too low in energy beside many of their compounds, so one that has been made can seem unstable, most of all where that element is among its competing phases.", "A partly filled 5f shell has several states in r²SCAN, and a calculation can end in one that is up to 0.1 eV per atom above the lowest, with another gap and another ranking of the magnetic orders. In our tests, r²SCAN's volumes for metals with moments on uranium, plutonium or americium ran from 6% too small to 15% too large.", "The ground state's moments on protactinium are the spins alone, without the orbital moments that spin–orbit coupling brings. The real moments on protactinium, and their order, may be quite different, and in many such metals they vanish.", "DFT can miss strong correlation in the 5f bands of protactinium, so the real states at the Fermi level may be quite different.", "r²SCAN can give a metal moments that are too large, or that the real one lacks, and can choose the wrong order."], "values": {"filled_shells": {"Pa 6d": {"electrons_per_atom": 3.3, "centre_eV": -3.17, "lower_mark_eV": -6.2, "upper_mark_eV": -1.4}, "Pa 5f": {"electrons_per_atom": 1.7, "centre_eV": -1.59, "lower_mark_eV": -3.7, "upper_mark_eV": -0.8}, "Fe 3d": {"electrons_per_atom": 6.9, "centre_eV": -2.09, "lower_mark_eV": -4.3, "upper_mark_eV": -0.8}, "B 2p": {"electrons_per_atom": 2.6, "centre_eV": -4.44, "lower_mark_eV": -5.8, "upper_mark_eV": -2.1}}, "states_at_the_fermi_level_per_eV_per_atom": 0.28, "mean_states_per_eV_per_atom_in_ranges_from_the_fermi_level": {"−1.5 to 0 eV": 1.18, "−0.3 to 0 eV": 0.26, "0 to 0.3 eV": 0.33, "0 to 1.5 eV": 0.73}, "shares_at_the_fermi_level_percent": {"Fe 3d": 75, "Pa 5f": 8, "Pa 6d": 5, "B 2p": 3, "the rest": 9}, "states_at_the_fermi_level_per_eV_per_atom_of_its_element": {"Pa 6d": 0.065, "Pa 5f": 0.12, "Fe 3d": 0.35, "B 2p": 0.044}}, "structure": {"cell": {"a": 3.95}, "sites": [["Pa", "1a", 0, 0, 0], ["Fe", "3c", 0, 0.5, 0.5], ["B", "1b", 0.5, 0.5, 0.5]], "relaxed_in": "r²SCAN", "starting_structure": "a calculated one from the Open Quantum Materials Database"}, "ground_state": {"method": "r²SCAN", "program": "our DFT code", "energy_above_hull_meV_per_atom": 127, "magnetic_order": "ferrimagnetic"}, "notes_on_the_results": {"notes": ["Within 1.5 eV of the Fermi level the density of states, per eV and atom and averaged over about 0.1 eV, is highest (2.32) at −0.85 eV. It stays above half of that from −2.68 to −0.68 eV, which reaches beyond those 1.5 eV. Within 1.5 eV of the Fermi level it is lowest (0.24) at −0.25 eV."]}, "run_times": {"this_property": ["Our DFT code, r²SCAN single point with density of states (5 atoms, 9×9×9 k-mesh, 17×17×17 k-mesh for the density of states, spin-polarised): 35 s on 4 vCPUs (Intel Xeon)."]}}